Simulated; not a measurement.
{"formula": "PtAg2Au", "space_group": "C2/m", "property": "electric field gradients and quadrupole couplings", "method": {"name": "r²SCAN", "program": "dft", "known_error": "These runs use's own PAW data, which differ from the ground state's."}, "notes": ["The gradients are for atoms at rest. Vzz is the tensor's principal value of largest size. A coupling is the size of eQVzz/h, for the isotope's tabulated quadrupole moment Q (Stone, IAEA, INDC(NDS)-0833, 2021).", "Spin–orbit coupling is left out, which can move the gradients at and beside Pt and Au. In our tests it moved some heavy elements' by next to nothing, and Bi's in Bi₂Se₃ by over half.", "We haven't compared a gradient at Pt with measurement, so the known error doesn't cover it."], "caution": "Some of these results are doubtful; see the notes after them.", "values": {"sites": {"Pt": {"Vzz_1e21_V_per_m2": -7.26, "asymmetry": 0.73}, "Ag": {"Vzz_1e21_V_per_m2": -5.05, "asymmetry": 0.06}, "Au": {"Vzz_1e21_V_per_m2": 12.6, "asymmetry": 0.69, "Vzz_axis": "at 89° to its shortest bond (to Pt)", "isotope": "197Au", "quadrupole_coupling_size_MHz": 166, "highest_NQR_line_MHz": 89.5}}}, "structure": {"cell": {"a": 9.6, "b": 2.876, "c": 4.909, "beta": 100.36}, "sites": [["Pt", "2a", 0, 0, 0], ["Ag", "4i", 0.2524, 0, 0.7535], ["Au", "2d", 0, 0.5, 0.5]], "relaxed_in": "r²SCAN", "starting_structure": "a calculated one from the Alexandria database"}, "ground_state": {"method": "r²SCAN", "program": "dft", "energy_above_hull_meV_per_atom": 29, "magnetic_order": "none"}, "notes_on_the_results": {"notes": ["By Löwdin's projections in the DFT code, Au's d orbitals hold 9.73 electrons, and dxy + dx²−y² − (dxz + dyz)/2 − dz² is −0.04, with z along the axis of Vzz. These counts move charge from anions to cations, so they compare only between sites with like neighbours, and to about 0.03 electron. A positive imbalance makes Vzz more positive, but uneven p orbitals, which aren't counted, often outweigh it.", "The gradient at Pt is what is left of large parts that cancel.", "The gradient at Au is less sure than the known error says. Those of linear gold(I) were 11 to 38% too small, and those of square-planar gold(III) up to 1.9 mm/s off, most of all where the measured one is near zero.", "At Pt and Ag, a coarser mesh of k-points may change the gradient by up to a quarter, or by 0.04 × 10²¹ V/m² where it is small."]}, "run_times": {"this_property": ["r²SCAN single point with electric field gradients (4 atoms, 16,000 k-points): 49 s on 16 vCPUs (Intel Xeon).", "r²SCAN single point with electric field gradients on a coarser k-mesh as a check (4 atoms, 6,480 k-points): 72 s on 4 vCPUs (Intel Xeon).", "r²SCAN single point (4 atoms, 3,430 k-points): 17 s on 16 vCPUs (AMD EPYC).", "Together these used 22 vCPU-minutes."]}}